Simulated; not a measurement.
{"formula": "SrPbO3", "space_group": "Pnma", "property": "relaxed structure and ground state", "method": {"name": "r²SCAN+rVV10", "program": "dft", "spin_orbit_shift_from": {"band gap": "r²SCAN+rVV10+SOC", "formation energy": "r²SCAN+rVV10+SOC"}, "in_general": "The crystal is relaxed with density functional theory in a plane-wave PAW code, using r²SCAN+rVV10, with spin. That is r²SCAN, a meta-GGA functional, with the nonlocal rVV10 term for dispersion forces. DFT starts from a learned potential's guess (PET-MAD or PET-OMat) where that lies near the starting structure, and from the starting structure too where the guess goes far. A few collinear magnetic orders are tried wherever a moment survives, and the relaxation keeps the starting symmetry unless such an order lowers it. All this is at 0 K, for perfectly ordered crystals, without zero-point energy, spin–orbit coupling or a Hubbard U."}, "structure": {"cell": {"a": 5.992, "b": 8.326, "c": 5.854}, "sites": [["Sr", "4c", 0.0495, 0.25, 0.4872], ["Pb", "4a", 0, 0, 0], ["O", "4c", 0.4643, 0.25, 0.5974], ["O", "8d", 0.2042, 0.5512, 0.7011]], "relaxed_in": "r²SCAN+rVV10", "starting_structure": "a measured one from the Crystallography Open Database", "before_relaxation": {"space_group": "Pnma", "cell": {"a": 5.964, "b": 8.32, "c": 5.86}, "sites": [["Sr", "4c", 0.0453, 0.25, 0.4879], ["Pb", "4a", 0, 0, 0], ["O", "4c", 0.4654, 0.25, 0.6129], ["O", "8d", 0.204, 0.553, 0.7046]]}}, "values": {"volume_Å3_per_atom": 14.6, "density_g_per_cm3": 7.8, "formation_energy_eV_per_atom": -2.002, "cohesive_energy_eV_per_atom": 4.72, "band_gap_eV": 1.03, "least_direct_gap_eV": 1.03, "formation_energy_with_spin_orbit_eV_per_atom": -1.952, "band_gap_with_spin_orbit_eV": 1.01, "magnetic_order": "none"}, "measured": ["Measured at an unlisted temperature: a = 5.964 Å, b = 8.320 Å and c = 5.860 Å (Zeitschrift für Naturforschung B 30, 277, 1975; COD 2002889). The relaxed volume is 0.4% larger. In the measured cell, the relaxed fractional coordinates put every atom within 0.10 Å of its measured place."], "notes_on_the_results": {"notes": ["Relaxed SrPbO₃: space group Pnma, 20 atoms in the primitive cell, 14.60 Å³ per atom, 7.80 g/cm³", "Neighbours: Sr has 8 O at 2.48 to 2.95 Å [1 more O at 3.46 Å]. Pb has 6 O (4 at 2.17 and 2 at 2.18 Å) [PbO₆ octahedron]. O1 has 2 Pb at 2.17 Å (147° apart) and 2 Sr at 2.48 and 2.57 Å. O2 has 2 Pb at 2.17 and 2.18 Å (149° apart) and 3 Sr (1 at 2.50, 1 at 2.78 and 1 at 2.95 Å). The shortest Sr–Pb distance is 3.41 Å.", "Formation energy: −2.002 eV per atom, from fcc Sr (space group Fm-3m, ferromagnetic in r²SCAN+rVV10, unlike the real metal; the moments lower it by about 8 meV per atom), fcc Pb (space group Fm-3m) and O₂ molecules.", "Magnetism: no moments survive from a start with parallel spins.", "Band gap (r²SCAN+rVV10): 1.03 eV, direct, at Γ.", "Band gap in r²SCAN+rVV10, with spin–orbit coupling: 1.01 eV, against 1.03 eV without it. With it the gap is direct, or nearly so.", "In r²SCAN+rVV10 the coupling raises the formation energy by 0.050 eV per atom, to −1.952."]}, "run_times": {"this_calculation": ["r²SCAN+rVV10 single point, 2 runs (20 atoms): 9 s (24 k-points) and 20 s (36 k-points, spin-polarised) on 4 vCPUs (Intel Xeon).", "r²SCAN+rVV10 single point (20 atoms, 150 k-points): 9 s on 16 vCPUs (AMD EPYC).", "r²SCAN+rVV10 relaxation (20 atoms, 72 k-points, 5 steps): 7 s on 16 vCPUs (AMD EPYC).", "r²SCAN+rVV10 single point with band energies, 2 runs (20 atoms, 36 k-points): 6 s (bands at 18 k-points) and 10 s (bands at 72 k-points) on 16 vCPUs (AMD EPYC).", "r²SCAN+rVV10+SOC single point with band energies (20 atoms, 24 k-points, bands at 12 k-points): 16 s on 16 vCPUs (AMD EPYC).", "Together these used 15 vCPU-minutes."]}}